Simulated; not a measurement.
{"formula": "Ba2GaSn", "space_group": "P2_1/m", "property": "a calculation that gave no result", "of": {"calculation": "magnetocrystalline anisotropy", "settings": {"functional": "r2SCAN", "self-consistent": false}}, "method": {"name": "magnetocrystalline anisotropy, for the crystal as relaxed in r²SCAN", "program": "dft"}, "notes": ["The remaining notes are on the crystal's structure and ground state.", "r²SCAN can choose the wrong magnetic order, or give one to a crystal that really has none."], "caution": "The crystal's structure or ground state is in some doubt; see the notes after the results.", "structure": {"cell": {"a": 6.914, "b": 4.609, "c": 10.033, "beta": 107.89}, "sites": [["Ba", "2e", 0.2026, 0.25, 0.425], ["Ba", "2e", 0.712, 0.25, 0.9365], ["Ga", "2e", 0.1537, 0.25, 0.7836], ["Sn", "2e", 0.6481, 0.25, 0.2832]], "relaxed_in": "r²SCAN", "starting_structure": "a calculated one from the Alexandria database"}, "ground_state": {"method": "r²SCAN", "program": "dft", "energy_above_hull_meV_per_atom": 45, "magnetic_order": "antiferromagnetic"}, "notes_on_the_results": {"notes": ["The anisotropy is not settled, since second variation couldn't be solved, and self-consistent runs alone aren't made for an order of so low a symmetry. The finest k-mesh has 50 points, with a smearing of 0.05 eV.", "The remaining notes are on the crystal's structure and ground state.", "In r²SCAN, a gap as narrow as this crystal's is often half the real one, or less."]}, "run_times": {"this_calculation": ["r²SCAN single point with force-theorem magnetic anisotropy, stopped by an error (8 atoms, 50 k-points, spin-polarised): 58 s on 16 vCPUs (AMD EPYC).", "r²SCAN single point (8 atoms, 50 k-points, spin-polarised): 23 s on 4 vCPUs (AMD EPYC).", "pymatgen, Ewald sums of magnetic dipoles: 2 s on 4 vCPUs (AMD EPYC).", "Together these used 17 vCPU-minutes."]}}